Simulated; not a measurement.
{"step": "Al(CH3)2Cl* → Al(CH3)2* + Cl*", "covered_by": "(EtCp)*, 4 in the cell, or 2.5 a nm²", "abbreviations": {"EtCp": "ethylcyclopentadienyl, C7H9"}, "face": "RuAl(100)", "about": "Part of a network of reactions for the thermal atomic layer deposition of RuAl on itself. The slab was cut from the crystal at rev-vdW-DF2's lattice (a = 2.993 Å), and is 8.8 Å thick, with its lowest 57% of atoms held and Al outermost. In rev-vdW-DF2 it had the lowest surface energy of 8 endings of 5 low-index faces that aren't polar, each in its smallest cell, at chemical potentials midway between those of the film's equilibria with its two neighbouring solids. In rev-vdW-DF2's tests of this slab with Cl, CO and an adatom, a finer k-mesh than the energies' moved an energy of adsorption by up to 0.02 eV (0.9%), a wider cell (where the site was the same) by 0.02 eV (0.9%), and more held layers by 0.02 eV (1.2%), where the percentages are of those energies' mean size.", "method": "Plane-wave PAW DFT in our DFT code. rev-vdW-DF2 made the structures and vibrations, from starts that learned potentials proposed, and r²SCAN+rVV10, optB88-vdW and RPBE are single points on those structures. optB88-vdW is close kin to rev-vdW-DF2, so their agreement shows little. RPBE has no dispersion, so it binds large fragments too weakly, to the slab and to each other. A star marks what is adsorbed. Energies are electronic, with no zero-point energy unless they say so. PET-MAD ran with D3 dispersion. The slab is Al72Ru54, with its lowest 72 atoms held, in a cell of 1.61 nm² by 30 Å, with a dipole correction. Its k-mesh is 2×2 shifted for structures and 3×3 for energies, which are extrapolated from a Gaussian smearing of 0.2 eV. Each energy had a search for lower electronic states. rev-vdW-DF2's also tested for a magnet, and the other methods have spin only where it found one. In a bond or a structure the slab's atoms are marked (s) and the layer's (l), and z is from the slab's highest atom under the layer alone. Atoms count as bonded within 1.22 times the sum of their covalent radii plus 0.1 Å, and hollows of different stacking aren't told apart. Wavenumbers are with the slab held still, so by the reduced mass the stretch of a bond to one of its atoms is too low, by up to about half where that atom is much the lighter. The layer is held still too, so the stretch of a heavy atom's bond to one of its light atoms can be several times too low. The layer's copies are spectators, and whatever the equation names is added to them. Every structure has that same count, which stay whole on the slab but are arranged anew, and its energy is taken against the layer alone, as its own search arranged it, which needn't be the lowest way. What is added can squeeze the spectators into the rest of a small cell, which can cost more than on a wide face at this coverage. Only a metal atom that is added, bare or in a complex, may bond to spectators, and not if one of its ligands is their like. Any other bond to one counts as another species, and so as another step. Whether such a layer would form, or last at a process's temperature, isn't tested here. Each reactant and product is at its lowest found, in a cell of its own with the whole layer. But Al(CH3)2Cl* was sought by landing the free molecule, so a lower form may lie behind a barrier. A path may pass through such a form, and the values still count from the given one.", "the_layer_alone_in_rev-vdW-DF2": {"copies_by_their_bonds": {"C to 1 Al": 4}}, "search": "The learned potential PET-MAD began 18 scans and 40 guesses with the bonds half made, tried tops in 80 further arrangements of the spectators, and refined the lowest. DFT tried 3 of its lowest paths, and a lower one may exist. Moves between sites, of the spectators too, are taken to be faster than the step.", "known_errors": ["Against 15 barriers of small molecules on Ru, Rh, Ir and NiAl, derived from measurements (three are those of functionals that match molecular beams, one of them RPBE), the mean absolute error was 0.41 eV (46% of the mean size) in rev-vdW-DF2, 0.50 (55%) in r²SCAN+rVV10, 0.35 (39%) in optB88-vdW and 0.16 (18%) in RPBE. On average rev-vdW-DF2 put the 7 from the gas 0.56 eV (77%) too low, the 5 splittings on the surface 0.29 eV (31%) too low and the 3 recombinations 0.28 eV (22%) too high. In rev-vdW-DF2, 29 differences between them of over 0.2 eV (0.87 on average) were 58% off, and 86% had the right sign. So rev-vdW-DF2 missed our pass mark (0.2 eV and 25%, with differences under 50% off and 85% right in sign). RPBE met it. Trends between faces are barely tested. No measured case had a halogen, a precursor or a large ligand, or was on Mo or a silicide.", "In all 26 whole reactions that were checked against tabulated enthalpies (of metal halides, carbonyls and RuO₄), all four methods put the way from the gaseous precursor to the film too far uphill, by a mean 1.6 to 1.9 eV a molecule (47% to 57% of the mean size). Their spread doesn't show this error, and how it's shared among the steps is unknown.", "That check is of clean faces. Among spectators only two values were checked, water's binding among O on Ru and CO's barrier to burning among O on Rh (with 0.44 of a layer, against the measured 0.5), and the mean absolute error was 0.18 eV (20% of the mean size) in rev-vdW-DF2, 0.33 (37%) in r²SCAN+rVV10, 0.18 (21%) in optB88-vdW and 0.27 (30%) in RPBE. These are too few for a pass.", "A lower arrangement may exist. A fragment that is no step's reactant has seldom had such a start.", "Of 161 random states and tops on covered faces, a search twice as long from another seed found one lower by over 0.1 eV for 29 (18%), by 1.12 eV at most, and only a higher one for 25. It found one for 1 of the 2 that had none.", "In 14 random cases with no spin in the narrower cells, VASP's r²SCAN+rVV10 gave the saddles' heights over their two ends within 0.008 eV of this program's on average (1.0% of their mean size), and 0.04 eV at worst."], "outcome": "The top is a saddle that was converged on DFT's forces, with a negative curvature along its mode. DFT relaxations from its two sides gave the structures before and after it. Those could stop at 0.05 eV/Å, so either may be a shelf and no true minimum.", "top_above_the_reactants_eV": {"covered": {"rev-vdW-DF2": 0.37}, "clean": {"rev-vdW-DF2": 0.54, "r²SCAN+rVV10": 0.67, "optB88-vdW": 0.51, "RPBE": 0.46}}, "top_above_the_free_molecule_eV": {"covered": {"rev-vdW-DF2": -0.46, "r²SCAN+rVV10": -0.4, "optB88-vdW": -0.62, "RPBE": 0.92, "range": "1.54 eV, 257% of their mean size (0.22 eV without RPBE)", "signs": "differ, but only by RPBE's"}, "clean": {"rev-vdW-DF2": -1.24, "r²SCAN+rVV10": -1.28, "optB88-vdW": -1.28, "RPBE": -0.42}}, "rise_of_the_top_from_the_clean_face_eV": {"rev-vdW-DF2": 0.78, "r²SCAN+rVV10": 0.88, "optB88-vdW": 0.66, "RPBE": 1.34, "range": "0.68 eV, 74% of their mean size (0.22 eV without RPBE)", "signs": "agree"}, "rates": {"about": "By transition-state theory, at kT/h over the highest in free energy of the top and the two sides, with no tunnelling, diffusion or count of equivalent paths. Where two fragments meet, a constant is per site, and is to be multiplied by both coverages. The adsorbate's atoms vibrate harmonically on a rigid slab, with imaginary modes and those under 50 cm⁻¹ raised to that, which understates the entropy of what is loosely bound. They leave out the layer's own vibrations and the entropy of its arrangements. The products apart have no energy here, so no rise to them is counted.", "°C": [200, 300, 400], "forward": {"rev-vdW-DF2_zero_point_change_to_the_top_eV": -0.04, "rev-vdW-DF2_prefactor_over_the_top_at_300_°C_per_s": "1.7e+14", "log10_rate_constant_per_s": {"rev-vdW-DF2": [10.6, 11.3, 11.8], "r²SCAN+rVV10": [6.5, 7.9, 8.9], "optB88-vdW": [11.6, 12.1, 12.5], "RPBE": [13.0, 13.1, 13.1], "range": [6.5, 5.2, 4.2], "range_without_RPBE": [5.1, 4.2, 3.6]}}, "from_the_gas": {"about": "Of an ideal gas that is trapped at every collision, and then either leaves or takes this step, on 15 sites a nm². It assumes a free way to where the path begins, which may be a ready hole in the layer, so the real chance may be orders of magnitude lower.", "collisions_per_site_and_s_at_10_Pa": [8400.0, 7600.0, 7000.0], "log10_chance_per_collision_if_the_way_in_is_free": {"rev-vdW-DF2": [-1.1, -1.8, -2.2], "r²SCAN+rVV10": [-1.7, -2.3, -2.6], "optB88-vdW": [-0.1, -0.5, -1.1], "RPBE": [-18.8, -16.6, -15.0], "range": [18.7, 16.1, 13.9], "range_without_RPBE": [1.6, 1.8, 1.5]}}}, "in_rev-vdW-DF2": {"apart": {"Al(CH3)2Cl*": "Al to 4 Al and 1 Ru; C to 1 Al; Cl to 1 Al", "Al(CH3)2*": "Al to 3 Al and 1 Ru; C to 1 Al; Al to a spectator's C"}, "along_the_path": {"before": {"eV_against_the_top_on_the_structures_mesh": -0.39, "parting_Al1–Cl10_Å": 2.35, "bonded": "Cl to 1 Al; Al to a spectator's C"}, "top": {"eV_against_the_top_on_the_structures_mesh": 0.0, "parting_Al1–Cl10_Å": 3.41, "bonded": "Cl to 1 Al; Al to a spectator's C (×2)"}, "after": {"eV_against_the_top_on_the_structures_mesh": -0.03, "parting_Al1–Cl10_Å": 4.0, "bonded": "Cl to 1 Al; Al to a spectator's C (×2)"}}, "at_the_top": {"bonds_to_the_slab_Å": {"Cl10–Al(s)": [2.32]}, "own_bonds_Å": {"Al1–C2": 1.95, "Al1–C6": 1.95}, "bader_charge_e": -0.06, "bader_charges_e": {"Al1": 2.23, "C2": -0.73, "C6": -0.74, "Cl10": -0.84}, "work_function_eV": {"the_layer_alone": 3.54, "with_it": 3.48}, "wavenumbers_cm-1": "20 65 72 92 101 108 134 145 158 166 206 267 569 594 607 669 703 716 1184 1186 1393 1397 1403 1403 2930 2933 2991 2997 3020 3027", "to_the_nearest_spectators_Å": ["Al1–C(l) 2.12", "Al1–C(l) 2.31", "H8–H(l) 2.07", "Cl10–H(l) 2.62"], "structure_Å": "Al1 0.00 0.00 4.47; C2 -0.90 -1.32 5.59; H3 -1.98 -1.36 5.44; H4 -0.70 -1.12 6.66; H5 -0.50 -2.33 5.37; C6 1.57 1.04 4.98; H7 1.30 1.81 5.72; H8 2.04 1.55 4.12; H9 2.33 0.39 5.44; Cl10 2.26 -1.42 2.34; Al(s) 2.22 -1.21 0.03; C(l) -0.66 0.06 2.45; C(l) -1.17 1.31 2.96; H(l) 2.47 3.03 2.74; H(l) 4.07 -3.31 2.48"}}, "notes": ["Some of the clean face's values are from a cell of another width.", "The two faces' tops are bound in unlike ways, so their difference includes a change of path.", "Where a top lies below the reactants or the products, the barrier is only the rise to the higher of those.", "In RPBE the reactant lies above the free molecule at this structure, so barriers and rates from that state mean little there."], "doubts": ["The barrier to getting through the layer from the gas has no estimate here, and may be what limits this step.", "Some of these results are doubtful; see the notes after them."], "notes_on_the_results": {"doubts": ["In rev-vdW-DF2 1 of 5 starts of Al(CH3)2* didn't stay as they were. The lowest of those bonded to a spectator, or changed or pushed off one, 0.02 eV above the given state.", "On a rigid slab the saddle has no imaginary mode, so its lowest one is left out of the rates."]}, "run_times": ["a search for a fragment's layers with the learned potential PET-MAD (302 atoms): 15,722 s on 16 vCPUs (Intel Xeon).", "anneals by molecular dynamics, and relaxations with a learned potential, and not DFT (190 atoms): 72 s on one shared H100.", "relaxations with a learned potential, and not DFT (190 atoms): 4 s on one shared H100.", "rev-vdW-DF2 relaxation of a slab in our DFT code, 5 runs (190 atoms): 381 to 1,588 s each on 16 vCPUs (AMD EPYC, Intel Xeon).", "rev-vdW-DF2 single point on a slab in our DFT code, with a search for lower electronic states, 2 runs (190 atoms): 155 to 1,295 s each on 16 vCPUs (Intel Xeon).", "a search for a fragment's poses with the learned potential PET-MAD (136 atoms): 870 s on 16 vCPUs (AMD EPYC).", "a search for a step's saddles with the learned potential PET-MAD, 2 runs (136 to 200 atoms): 2,545 to 7,448 s each on 16 vCPUs (Intel Xeon).", "a search for a fragment's poses among spectators with the learned potential PET-MAD (200 atoms): 4,508 s on 16 vCPUs (Intel Xeon).", "rev-vdW-DF2 search for a saddle and its ends in our DFT code, with the learned potential PET-MAD choosing the steps (200 atoms): 2,805 s on 16 vCPUs (AMD EPYC).", "r²SCAN+rVV10 single point on a slab in our DFT code, with a search for lower electronic states, 2 runs (190 to 200 atoms): 278 to 300 s each on 16 vCPUs (AMD EPYC).", "optB88-vdW single point on a slab in our DFT code, with a search for lower electronic states, 2 runs (190 to 200 atoms): 138 to 149 s each on 16 vCPUs (AMD EPYC).", "RPBE single point on a slab in our DFT code, with a search for lower electronic states, 2 runs (190 to 200 atoms): 79 to 164 s each on 16 vCPUs (AMD EPYC).", "a run of our DFT code that needed more memory (200 atoms): 506 s on 16 vCPUs (Intel Xeon).", "rev-vdW-DF2 single point on a slab in our DFT code, with a search for lower electronic states (200 atoms): 446 s on 32 vCPUs (Intel Xeon).", "rev-vdW-DF2 force constants of an adsorbate by finite differences in our DFT code, 2 runs (200 atoms): 809 to 892 s each on 16 vCPUs (AMD EPYC)."]}